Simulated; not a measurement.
{"formula": "LaRhIr2B2", "space_group": "Cmmm", "property": "relaxed structure and formation energy", "method": {"name": "r²SCAN", "program": "our DFT code", "known_error": "On alloys and other crystals with few anions or none in our tests, it missed measured formation enthalpies by 0.05 eV per atom and volumes by 1.5% on average. Its competing phases and elements may have used any of our builds. Put on one zero, their energies agreed within 0.13 meV per atom in nine of ten, but about one magnetic run in fifty ended in another state."}, "notes": ["A learned potential took the relaxation's first steps, and DFT finished it. No distortion of lower symmetry was looked for, except any that an order of spins or orbitals brings, so the crystal may be unstable against one.", "The values with spin–orbit coupling rest on a further run, with no atom moved. All the others leave it out. In our tests on six compounds, our DFT code and VASP differed by 0.01 eV per atom on average in the coupling's effect on the formation energy.", "The hull is built from a list of measured and predicted phases of these elements, in the same method. Most of those were relaxed by a learned potential and then loosely by DFT, which in a few left the potential's cell as it was.", "In our tests the cohesive energies of 22 transition metals missed by 0.4 eV per atom on average, and a compound carries its elements' errors in proportion.", "The states at the Fermi level are averaged over about 0.1 eV.", "The formation energy is relative to double hcp La, fcc Rh, fcc Ir and α-rhombohedral B.", "Our list of phases has no other structure of this formula, so none was compared."], "structure": {"cell": {"a": 5.535, "b": 9.61, "c": 3.114}, "sites": [["La", "2a", 0, 0, 0], ["Rh", "2c", 0.5, 0, 0.5], ["Ir", "4f", 0.25, 0.25, 0.5], ["B", "4i", 0, 0.333, 0]], "relaxed_in": "r²SCAN", "before_relaxation": {"source": "a guess, made by putting other elements into another crystal's structure, and relaxing or resizing it with learned potentials", "space_group": "Cmmm", "cell": {"a": 5.521, "b": 9.588, "c": 3.132}, "sites": [["La", "2a", 0, 0, 0], ["Rh", "2c", 0.5, 0, 0.5], ["Ir", "4f", 0.25, 0.25, 0.5], ["B", "4i", 0, 0.331, 0]]}}, "values": {"formation_energy_eV_per_atom": -0.719, "energy_above_hull_meV_per_atom": 44, "cohesive_energy_eV_per_atom": 6.72, "band_gap_eV": 0.0, "states_at_fermi_level_per_eV_per_atom": 0.36, "unenhanced_sommerfeld_coefficient_mJ_per_K2_per_mol_of_atoms": 0.86, "density_g_per_cm3": 12.99, "volume_Å3_per_atom": 13.81, "magnetic_order": "none", "formation_energy_with_spin_orbit_eV_per_atom": -0.707, "band_gap_with_spin_orbit_eV": 0.0, "states_at_fermi_level_with_spin_orbit_per_eV_per_atom": 0.37, "dimensions_of_bonding": 3, "is_polar": false, "nearest_neighbours_Å": {"Ir–B": 2.23, "Rh–B": 2.24, "La–La": 3.11}, "neighbours": {"La": "2 La at 3.11 Å, 4 Rh at 3.18 Å, 8 Ir at 3.18 Å and 6 B at 3.20 Å", "Rh": "4 B at 2.24 Å, 4 Ir at 2.77 Å, 2 Rh at 3.11 Å and 4 La at 3.18 Å", "Ir": "4 B at 2.23 Å, 4 Ir (2 at 2.77 and 2 at 3.11 Å), 2 Rh at 2.77 Å and 4 La at 3.18 Å", "B": "4 Ir at 2.23 Å, 2 Rh at 2.24 Å and 3 La at 3.20 Å [BIr₄Rh₂La₃ tricapped trigonal prism]"}, "lowest_mixture_of_other_formulas": [{"formula": "La2Ir5B4", "space_group": "Fmmm", "share_of_atoms": 0.458, "formation_energy_eV_per_atom": -0.805, "structure_is_by_analogy": true}, {"formula": "La2Rh9B6", "space_group": "P6/mmm", "share_of_atoms": 0.315, "formation_energy_eV_per_atom": -0.709, "structure_is_from": "the Materials Project"}, {"formula": "La2Ir5B2", "space_group": "R-3m", "share_of_atoms": 0.188, "formation_energy_eV_per_atom": -0.771, "structure_is_by_analogy": true}, {"formula": "La2Ir9B6", "space_group": "P6/mmm", "share_of_atoms": 0.039, "formation_energy_eV_per_atom": -0.662, "structure_is_from": "Alexandria"}], "energy_above_that_mixture_meV_per_atom": 44}, "notes_on_the_results": {"notes": ["The relaxed crystal is itself among the listed phases, one built by analogy with a form of CeRhIr₂B₂.", "No lower state came from starting with parallel or opposed spins. The first, coarse run had moments, which died in the relaxation."]}, "run_times": {"relaxation_and_ground_state": ["The learned potential PET-MAD, first guess at the structure, which DFT may not use (6 atoms): 14 s on 4 vCPUs (AMD EPYC).", "Our DFT code, r²SCAN single point, 13 runs: from 6 s (6 atoms, 480 k-points, light settings) to 21 s (12 atoms, 240 k-points, spin-polarised, light settings) on 4 vCPUs (AMD EPYC), summing to 3.0 min.", "Our DFT code, r²SCAN relaxation, 3 runs (6 atoms): from 13 s to 16 s (both of those: 480 k-points, spin-polarised, 7 steps) on 16 vCPUs (AMD EPYC), summing to 42 s.", "Our DFT code, r²SCAN single point with band energies (6 atoms, 540 k-points, bands at 429 k-points): 8 s on 16 vCPUs (AMD EPYC).", "Our DFT code, r²SCAN single point with density of states (6 atoms, 243 k-points, 1,944-point k-mesh for the density of states): 14 s on 4 vCPUs (AMD EPYC).", "Our DFT code, r²SCAN+SOC single point with density of states (6 atoms, 243 k-points, 1,944-point k-mesh for the density of states): 20 s on 16 vCPUs (AMD EPYC).", "Together these used 33 vCPU-minutes."]}}